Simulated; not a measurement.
{"formula": "ReB2", "space_group": "P6_3/mmc", "property": "electric field gradients and quadrupole couplings", "method": {"name": "r²SCAN", "program": "dft", "known_error": "In our tests on 74 crystals, 83 quadrupole couplings of various elements lay typically 10% from the measured ones, and within 25% four times in five, though small ones can be far off."}, "notes": ["The gradients are for atoms at rest. Vzz is the tensor's principal value of largest size. A coupling is the size of eQVzz/h, for the isotope's tabulated quadrupole moment Q (Stone, IAEA, INDC(NDS)-0833, 2021). The gradients are calculated with harder PAW data than usual, which can change the gradients at elements other than Re by about a tenth.", "Spin–orbit coupling is left out, which can move the gradients at and beside Re. In our tests it moved some heavy elements' by next to nothing, and Bi's in Bi₂Se₃ by over half."], "caution": "Some of these results are doubtful; see the notes after them.", "values": {"sites": {"Re": {"Vzz_1e21_V_per_m2": -31.9, "asymmetry": 0.0, "Vzz_axis": "along c (towards a neighbouring B)", "isotope": "187Re", "quadrupole_coupling_size_MHz": 1499, "highest_NQR_line_MHz": 450}, "B": {"Vzz_1e21_V_per_m2": -0.61, "asymmetry": 0.0, "isotope": "11B", "quadrupole_coupling_size_MHz": 0.598, "highest_NQR_line_MHz": 0.299}}}, "structure": {"cell": {"a": 2.903, "c": 7.461}, "sites": [["Re", "2c", "1/3", "2/3", 0.25], ["B", "4f", "1/3", "2/3", 0.5481]], "relaxed_in": "r²SCAN", "starting_structure": "a measured one from the Crystallography Open Database"}, "ground_state": {"method": "r²SCAN", "program": "dft", "energy_above_hull_meV_per_atom": 0, "magnetic_order": "none"}, "notes_on_the_results": {"notes": ["By Löwdin's projections, Re's d orbitals hold 5.81 electrons, and dxy + dx²−y² − (dxz + dyz)/2 − dz² is +0.06, with z along the axis of Vzz. These counts move charge from anions to cations, so they compare only between sites with like neighbours, and to about 0.03 electron. A positive imbalance makes Vzz more positive, but uneven p orbitals, which aren't counted, often outweigh it.", "At B, a coarser mesh of k-points may change the gradient by up to a quarter, or by 0.04 × 10²¹ V/m² where it is small."]}, "run_times": {"this_property": ["r²SCAN single point with electric field gradients, 2 runs (6 atoms, 800 eV cutoff): 18 s (4,356 k-points) and 32 s (8,624 k-points) on 4 vCPUs (AMD EPYC).", "r²SCAN single point (6 atoms, 2,023 k-points): 6 s on 4 vCPUs (AMD EPYC).", "Together these used 3.7 vCPU-minutes."]}}